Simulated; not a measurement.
{"series": "MoO(OH)Cl2* → MoO2Cl2* + H*, on the clean faces of conductors", "what_changes": "the face", "about": "These values are gathered from the members' own records, and the series may have further members that aren't given here. A pair of members is compared in the methods that have both. The methods disagree on it if two put it in opposite orders, each by more than any stated margin, and it's otherwise too close to tell if one is within that margin. Signs are counted likewise. A percentage is null where the mean size is within the margin. Agreement between methods doesn't show that they're right.", "quantities": [{"quantity": "the reaction's energy, in eV", "methods_and_checks": ["Plane-wave PAW DFT. rev-vdW-DF2 made the structures and vibrations, from starts that learned potentials proposed, and r²SCAN+rVV10, optB88-vdW and RPBE are single points on those structures. optB88-vdW is close kin to rev-vdW-DF2, so their agreement shows little, and RPBE has no dispersion, so it binds large fragments too weakly. A star marks what is adsorbed. Each fragment is alone in its cell on a clean face, where a film that grows is crowded and rough. Energies are electronic, with no zero-point energy unless they say so. Against 9 binding energies of H, O and small molecules on Ru, Rh and Ir, derived from measurements, the mean absolute error was 0.33 eV (29% of the mean size) in rev-vdW-DF2, 0.49 (43%) in r²SCAN+rVV10, 0.33 (29%) in optB88-vdW and 0.29 (25%) in RPBE. In rev-vdW-DF2, all of them were too strong. RPBE's error is mostly that of NH₃ and two alkanes, which it binds too weakly or not at all. In rev-vdW-DF2, 7 differences between them of over 0.2 eV (0.61 on average) were 25% off, and 100% had the right sign. So rev-vdW-DF2 missed our pass mark (0.2 eV and 25%, with differences under 50% off and 85% right in sign). Trends between faces are barely tested. No measured case had a halogen, a precursor or a large ligand, or was on Mo or a compound. In all 26 whole reactions that were checked against tabulated enthalpies (of metal halides, carbonyls and RuO₄), all four methods put the way from the gaseous precursor to the film too far uphill, by a mean 1.6 to 1.9 eV a molecule (47% to 57% of the mean size). Their spread doesn't show this error, and how it's shared among the steps is unknown."], "members": [{"member": "Mo(110)", "rev-vdW-DF2": -1.04, "r²SCAN+rVV10": -1.07, "optB88-vdW": -1.02, "RPBE": -1.03}, {"member": "Mo(111)", "rev-vdW-DF2": -0.54, "r²SCAN+rVV10": -0.54, "optB88-vdW": -0.55, "RPBE": -0.54}, {"member": "Mo(321)", "rev-vdW-DF2": -0.85, "r²SCAN+rVV10": -0.88, "optB88-vdW": -0.87, "RPBE": -0.79}, {"member": "Mo₃Si(110)", "rev-vdW-DF2": 0.02, "r²SCAN+rVV10": 0.07, "optB88-vdW": 0.04, "RPBE": 0.32}, {"member": "Mo₅Si₃(110)", "rev-vdW-DF2": 0.15, "r²SCAN+rVV10": 0.17, "optB88-vdW": 0.18, "RPBE": 0.45}, {"member": "hexagonal MoSi₂(10-11)", "rev-vdW-DF2": -0.74, "r²SCAN+rVV10": -0.82, "optB88-vdW": -0.73, "RPBE": -0.67}, {"member": "tetragonal MoSi₂(110)", "rev-vdW-DF2": -0.04, "r²SCAN+rVV10": 0.01, "optB88-vdW": -0.11, "RPBE": 0.0}, {"member": "tetragonal MoSi₂(112)", "rev-vdW-DF2": -0.23, "r²SCAN+rVV10": -0.04, "optB88-vdW": -0.35, "RPBE": -0.31}, {"member": "β-Mo₂N(001)", "rev-vdW-DF2": -0.61, "r²SCAN+rVV10": -0.59, "optB88-vdW": -0.58, "RPBE": -0.57}], "agreement": {"margin": 0.05, "all methods but RPBE": {"on_each_member's_sign": {"agree": 6, "disagree": 0, "too_close_to_tell": 3}, "on_each_pair's_order": {"agree": 34, "disagree": 0, "too_close_to_tell": 2}}, "all methods": {"on_each_member's_sign": {"agree": 6, "disagree": 0, "too_close_to_tell": 3}, "on_each_pair's_order": {"agree": 34, "disagree": 0, "too_close_to_tell": 2}}, "r²SCAN+rVV10 against rev-vdW-DF2": {"on_each_member's_sign": {"agree": 6, "disagree": 0, "too_close_to_tell": 3}, "on_each_pair's_order": {"agree": 34, "disagree": 0, "too_close_to_tell": 2}, "mean_difference": 0.0211, "mean_absolute_difference_as_percent_of_the_mean_size": 11.1, "mean_absolute_difference_in_changes_between_members_as_percent_of_their_mean_size": 16.4}, "optB88-vdW against rev-vdW-DF2": {"on_each_member's_sign": {"agree": 7, "disagree": 0, "too_close_to_tell": 2}, "on_each_pair's_order": {"agree": 35, "disagree": 0, "too_close_to_tell": 1}, "mean_difference": -0.0122, "mean_absolute_difference_as_percent_of_the_mean_size": 7.8, "mean_absolute_difference_in_changes_between_members_as_percent_of_their_mean_size": 11.0}, "RPBE against rev-vdW-DF2": {"on_each_member's_sign": {"agree": 7, "disagree": 0, "too_close_to_tell": 2}, "on_each_pair's_order": {"agree": 35, "disagree": 0, "too_close_to_tell": 1}, "mean_difference": 0.0822, "mean_absolute_difference_as_percent_of_the_mean_size": 21.3, "mean_absolute_difference_in_changes_between_members_as_percent_of_their_mean_size": 28.0}}}, {"quantity": "the barrier, as the rise from the reactants to the highest of them, the top and the products, in eV", "methods_and_checks": ["Plane-wave PAW DFT. rev-vdW-DF2 made the structures and vibrations, from starts that learned potentials proposed, and r²SCAN+rVV10, optB88-vdW and RPBE are single points on those structures. optB88-vdW is close kin to rev-vdW-DF2, so their agreement shows little, and RPBE has no dispersion, so it binds large fragments too weakly. A star marks what is adsorbed. Each fragment is alone in its cell on a clean face, where a film that grows is crowded and rough. Energies are electronic, with no zero-point energy unless they say so. Against 15 barriers of small molecules on Ru, Rh, Ir and NiAl, derived from measurements (three are those of functionals that match molecular beams, one of them RPBE), the mean absolute error was 0.41 eV (46% of the mean size) in rev-vdW-DF2, 0.50 (55%) in r²SCAN+rVV10, 0.35 (39%) in optB88-vdW and 0.16 (18%) in RPBE. On average rev-vdW-DF2 put the 7 from the gas 0.56 eV (77%) too low, the 5 splittings on the surface 0.29 eV (31%) too low and the 3 recombinations 0.28 eV (22%) too high. In rev-vdW-DF2, 29 differences between them of over 0.2 eV (0.87 on average) were 58% off, and 86% had the right sign. So rev-vdW-DF2 missed our pass mark (0.2 eV and 25%, with differences under 50% off and 85% right in sign). RPBE met it. Trends between faces are barely tested. No measured case had a halogen, a precursor or a large ligand, or was on Mo or a silicide. In all 26 whole reactions that were checked against tabulated enthalpies (of metal halides, carbonyls and RuO₄), all four methods put the way from the gaseous precursor to the film too far uphill, by a mean 1.6 to 1.9 eV a molecule (47% to 57% of the mean size). Their spread doesn't show this error, and how it's shared among the steps is unknown."], "members": [{"member": "Mo(110)", "rev-vdW-DF2": 0.51, "r²SCAN+rVV10": 0.56, "optB88-vdW": 0.58, "RPBE": 0.52}, {"member": "Mo(111)", "rev-vdW-DF2": 0.88, "r²SCAN+rVV10": 1.02, "optB88-vdW": 0.92, "RPBE": 0.93}, {"member": "Mo(321)", "rev-vdW-DF2": 0.76, "r²SCAN+rVV10": 0.84, "optB88-vdW": 0.82, "RPBE": 0.89}, {"member": "Mo₃Si(110)", "rev-vdW-DF2": 1.16, "r²SCAN+rVV10": 1.34, "optB88-vdW": 1.08, "RPBE": 0.96}, {"member": "Mo₅Si₃(110)", "r²SCAN+rVV10": 1.52, "optB88-vdW": 1.45, "RPBE": 1.44}, {"member": "hexagonal MoSi₂(10-11)", "rev-vdW-DF2": 0.63, "r²SCAN+rVV10": 0.66, "optB88-vdW": 0.72, "RPBE": 0.72}, {"member": "tetragonal MoSi₂(110)", "rev-vdW-DF2": 0.82, "r²SCAN+rVV10": 1.01, "optB88-vdW": 0.86, "RPBE": 0.82}, {"member": "tetragonal MoSi₂(112)", "rev-vdW-DF2": 1.3, "r²SCAN+rVV10": 1.37, "optB88-vdW": 1.32, "RPBE": 1.37}, {"member": "β-Mo₂N(001)", "rev-vdW-DF2": 1.03, "r²SCAN+rVV10": 1.07, "optB88-vdW": 1.07, "RPBE": 1.05}]}]}